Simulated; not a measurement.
{"formula": "RbLaTe2O8", "space_group": "C2/c", "property": "refractive index and optical absorption", "method": {"name": "r²SCAN by independent particles, moved to HSE06's gap, without excitons, local fields, phonons or spin–orbit coupling", "program": "dft", "known_error": "In our tests on 54 crystals with direct gaps over 1.2 eV, it missed the refractive index measured below the gap by 3% on average, while Abbe numbers were about a quarter too high, and absorption near the edge was often only half the measured."}, "notes": ["If p, d or f levels of Te form a band edge, spin–orbit coupling mixes them, which can brighten a weak or forbidden transition, though not one that parity forbids, and can shrink the spread between polarisations. r²SCAN misplaces the f levels of La, so the transitions from or to them are unreliable.", "The remaining notes are on the crystal's structure and ground state.", "The gap in r²SCAN is typically 20 to 30% too narrow, by our tests."], "structure": {"cell": {"a": 10.879, "b": 11.135, "c": 7.33, "beta": 128.99}, "sites": [["Rb", "4e", 0, 0.2016, 0.25], ["La", "4e", 0, 0.7886, 0.25], ["Te", "8f", 0.1862, 0.4887, 0.6929], ["O", "8f", 0.0222, 0.3947, 0.9732], ["O", "8f", 0.1369, 0.0801, 0.6889], ["O", "8f", 0.179, 0.4347, 0.4297], ["O", "8f", 0.229, 0.157, 0.1511]], "relaxed_in": "r²SCAN", "starting_structure": "a guess, made by putting other elements into another crystal's structure, and relaxing or resizing it with learned potentials"}, "values": {"refractive_index_at_long_wavelengths": 1.9, "electronic_permittivity": 3.59, "refractive_index_at_589_nm": 1.93, "refractive_index_at_589_nm_by_polarisation": {"along b": 1.92, "at 15° from c": 1.92, "at 54° from a": 1.95}, "birefringence_at_long_wavelengths": 0.024, "birefringence_at_589_nm": 0.03, "abbe_number": 35, "onset_of_direct_absorption_at_1_per_μm_eV": 4.43, "onset_above_band_gap_eV": 0.41, "onset_of_direct_absorption_at_10_per_μm_eV": 4.83, "direct_absorption_at_589_nm_per_μm": 0, "efficiency_of_an_ideal_solar_cell_0.5_μm_thick_by_direct_absorption_percent": 0.0}, "ground_state": {"method": "r²SCAN", "program": "dft", "energy_above_hull_meV_per_atom": 0, "magnetic_order": "none"}, "notes_on_the_results": {"notes": ["Every transition is moved up by 1.12 eV, which makes the least direct gap 4.08 eV, as in HSE06. The band gap in HSE06 is 4.02 eV, and without phonons nothing is absorbed between the two.", "The transition across r²SCAN's least direct gap, at Γ, is forbidden or nearly so: its Kane energy 2|p|²/m is under 0.01 eV. The first transition at that point whose mean Kane energy is 1 eV or more lies 0.57 eV higher.", "Direct absorption that is under 1 per μm, but can still matter in a thick piece, begins at the least direct gap of 4.08 eV.", "Some polarisation reaches 1 per μm at 4.29 eV, and at 4.63 eV all of them do, a spread of 0.34 eV. The first polarisation lies at 52° from c and the last along b, 90° apart.", "Up to 11 eV, the mean ε₂, smoothed by 0.1 eV, has peaks of 1.9 at 5.7 eV, 4.7 at 9.4 eV and 5.2 at 10.4 eV.", "The onsets share the error of HSE06's gap. In our tests on crystals other than halides to which it gave 4 to 6 eV, HSE06 missed 14 measured band gaps by 0.4 eV on average, nearly always too narrow, and 28 edges of absorption by as much, either way."]}, "run_times": {"this_property": ["HSE06 single point with band energies (24 atoms, 32 k-points, bands at 3 k-points): 60 s on 16 vCPUs (Intel Xeon).", "r²SCAN single point with independent-particle optics (24 atoms, 60 k-points, 198 bands, k·p interpolation between the k-points): 2.1 min on 4 vCPUs (Intel Xeon).", "r²SCAN single point with independent-particle optics (24 atoms, 60 k-points, 1 k-point for the optics, 63 empty bands): 42 s on 4 vCPUs (Intel Xeon).", "Together these used 27 vCPU-minutes."]}}